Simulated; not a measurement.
{"formula": "ScMnCoC2", "space_group": "I-4m2", "property": "electric field gradients and quadrupole couplings", "method": {"name": "r²SCAN", "program": "dft", "known_error": "In our tests on 74 crystals, 83 quadrupole couplings of various elements lay typically 10% from the measured ones, and within 25% four times in five, though small ones can be far off."}, "notes": ["The gradients are for atoms at rest. Vzz is the tensor's principal value of largest size. A coupling is the size of eQVzz/h, for the isotope's tabulated quadrupole moment Q (Stone, IAEA, INDC(NDS)-0833, 2021).", "The remaining notes are on the crystal's structure and ground state.", "r²SCAN puts the magnetic metals Cr, Fe and Co too low in energy beside many of their compounds, so one that has been made can seem unstable, most of all where that element is among its competing phases."], "caution": "Some of these results are doubtful; see the notes after them.", "values": {"sites": {"Sc": {"Vzz_1e21_V_per_m2": -2.58, "asymmetry": 0.0, "Vzz_axis": "along c", "isotope": "45Sc", "quadrupole_coupling_size_MHz": 13.7, "highest_NQR_line_MHz": 2.94}, "Mn": {"Vzz_1e21_V_per_m2": 4.9, "asymmetry": 0.0, "isotope": "55Mn", "quadrupole_coupling_size_MHz": 39.1, "highest_NQR_line_MHz": 11.7}, "Co": {"Vzz_1e21_V_per_m2": 3.9, "asymmetry": 0.0, "isotope": "59Co", "quadrupole_coupling_size_MHz": 39.6, "highest_NQR_line_MHz": 8.48}, "C": {"Vzz_1e21_V_per_m2": 2.09, "asymmetry": 0.57}}}, "structure": {"cell": {"a": 3.405, "c": 8.872}, "sites": [["Sc", "2a", 0, 0, 0], ["Mn", "2c", 0, 0.5, 0.25], ["Co", "2d", 0, 0.5, 0.75], ["C", "4e", 0, 0, 0.3487]], "relaxed_in": "r²SCAN", "starting_structure": "a guess, made by putting other elements into a known structure and scaling its cell"}, "ground_state": {"method": "r²SCAN", "program": "dft", "energy_above_hull_meV_per_atom": 267, "magnetic_order": "none"}, "notes_on_the_results": {"notes": ["At Mn, Co and C, a coarser mesh of k-points may change the gradient by up to a quarter, or by 0.04 × 10²¹ V/m² where it is small."]}, "run_times": {"this_property": ["r²SCAN single point with electric field gradients, 2 runs (5 atoms): 23 s (4,000 k-points) and 37 s (7,776 k-points) on 4 vCPUs (AMD EPYC)."]}}